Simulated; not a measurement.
{"formula": "ScZr3Ru4", "space_group": "Pmmm", "property": "optical response and colour of a metal", "method": {"name": "r²SCAN", "program": "dft", "known_error": "In our tests on 21 metals, its reflectance near 633 nm missed the measured one by 4 percentage points in the median, but by 19 to 28 in copper, TiN and AuAl₂, and in an earlier test by 38 in VN."}, "notes": ["The spectrum is that of independent particles, without local fields or spin–orbit coupling. The free electrons' damping isn't calculated, but taken as 0.1 eV. The transitions between bands are smeared by 0.1 eV, and their lifetimes, which would smooth peaks and dips, are left out.", "A reflectance is a flat surface's at normal incidence, and the colour is that of its mirror reflection in daylight. They and ε are means over polarisations. The film is free-standing and has that mean ε, and the sunlight is AM1.5G. The sphere is far smaller than the wavelength, and a value for a range is a mean over photon energy. The dip is the lowest clear local minimum from 390 to 750 nm, and its place is only rough.", "The lowest plasmon is taken as the first energy at which ε₁ rises through zero with an ε₂ under 2, or under 5 if that zero is sharp. The strongest peak of energy loss can lie far higher. Over 8 eV ε₁ often grazes zero, so the plasmon can be many eV wide, and another zero could have counted. Its energy hasn't been tested against measurement."], "structure": {"cell": {"a": 3.247, "b": 4.591, "c": 9.167}, "sites": [["Sc", "1a", 0, 0, 0], ["Zr", "1c", 0, 0, 0.5], ["Zr", "2r", 0, 0.5, 0.2448], ["Ru", "1f", 0.5, 0.5, 0], ["Ru", "1h", 0.5, 0.5, 0.5], ["Ru", "2s", 0.5, 0, 0.2529]], "relaxed_in": "r²SCAN", "starting_structure": "a calculated one from the Alexandria database"}, "values": {"unscreened_plasma_energy_of_free_electrons_eV": 5.07, "least_unscreened_plasma_energy_over_polarisations_eV": 4.75, "polarisation_of_plasmon_and_onset": "along a", "lowest_plasmon_eV": 11.62, "interband_onset_eV": null, "reflectance_percent": {"450 nm": 47, "550 nm": 48, "633 nm": 54, "650 nm": 54}, "permittivity_at_633_nm": {"ε1": 3.6, "ε2": 23}, "dip_in_reflectance": {"wavelength_nm": 460, "reflectance_percent": 46}, "interband_ε2": {"0.5 eV": 15, "0.75 eV": 18, "1 eV": 13, "1.25 eV": 22, "1.5 eV": 27, "2 eV": 22, "3 eV": 20, "5 eV": 13}, "colour_CIELAB": {"L*": 76, "a*": 3, "b*": 3, "C*": 4}, "sunlight_absorbed_by_an_opaque_piece_percent": 46, "daylight_through_a_10_nm_film_percent": 23, "width_of_hyperbolic_range_eV": 0.0, "absorption_of_a_small_sphere_in_water_um2_per_um3": {"400 to 700 nm": 10, "700 to 1350 nm": 4.7}, "mean_interband_ε2_from_800_to_2500_nm": 19}, "ground_state": {"method": "r²SCAN", "program": "dft", "energy_above_hull_meV_per_atom": 1, "magnetic_order": "none"}, "notes_on_the_results": {"notes": ["The free electrons' plasma energy is 5.07 eV (5.3 along a, 5.2 along b and 4.7 along c). The plasmon is given for light polarised along a, where the crystal conducts best. That polarisation's ε₁ first rises through zero at 0.95 eV, but with an ε₂ of 16 that is too damped to count as a plasmon. The lowest zero that is sharp, or has little loss, is the plasmon at 11.62 eV.", "Up to 8 eV, the mean ε₂ of the transitions between bands has local peaks of 29 at 1.6 eV and 25 at 3.8 eV. For light polarised along a, the ε₂ of the transitions between bands is already over 1 at 0.3 eV, the lowest energy that is looked at, so no onset is given. A clear window, in which it stays under 1 just above the plasmon, is looked for only where the plasmon lies under 5 eV.", "Between 0.5 and 5 eV, a small sphere of it in water absorbs with its most prominent peak at 0.93 eV, where its cross-section for each volume is 6.5 μm² per μm³ and ε is −2.4 + 15i for the polarisation that absorbs most. By 5 eV that cross-section has risen further, to 40. The sphere's plasmon needs ε₁ near −3.5 and a small ε₂."]}, "run_times": {"this_property": ["r²SCAN single point with independent-particle optics (8 atoms, 420 k-points, 210-point k-mesh for the optics, 138 bands, k·p interpolation between the k-points): 1.9 min on 4 vCPUs (AMD EPYC)."]}}